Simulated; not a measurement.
{"formula": "Bi2CuTiO6", "space_group": "P2_1/c", "property": "relaxed structure and formation energy", "method": {"name": "r²SCAN+U (U = 3 eV on Cu and 1.4 eV on Ti)", "program": "dft", "known_error": "On oxides, oxysalts and halides of mono- and divalent Cu in our tests, each left out of the fit of its elements' energies, it missed measured formation enthalpies by 0.02 eV per atom on average. Its competing phases and elements may have used any of our builds. Put on one zero, their energies agreed within 0.13 meV per atom in nine of ten, but about one magnetic run in fifty ended in another state."}, "notes": ["A learned potential took the relaxation's first steps, and DFT finished it. No distortion of lower symmetry was looked for, except any that an order of spins or orbitals brings, so the crystal may be unstable against one.", "The values with spin–orbit coupling rest on a further run, with no atom moved and the spins started along c. All the others leave it out. In our tests on four compounds of Pb, formation energies lay 0.12 eV per atom below measured enthalpies on average without the coupling, and 0.03 below with it.", "The hull is built from a list of measured and predicted phases of these elements, in the same method. Most of those were relaxed by a learned potential and then loosely by DFT, which in a few left the potential's cell as it was.", "The energies of the metals with a U, and of O₂, F₂ and Cl₂, each have a shift that is fitted to measured formation enthalpies.", "A label such as O1 counts that element's sites, in the structure's order.", "The formation energy is relative to rhombohedral Bi, Cu's fitted energy, Ti's fitted energy and O₂'s fitted energy.", "Our list of phases has no other structure of this formula, so none was compared.", "Its gap is called direct or indirect in the zone of the magnetic cell, which is twice as large as the crystal's primitive cell and folds its bands.", "In our tests on ten oxides and oxychlorides of divalent Cu, the gap in r²SCAN with a U missed measured ones by 0.4 eV on average, and was from 1.0 too narrow to 0.4 too wide.", "r²SCAN+U can choose the wrong magnetic order, or give one to a crystal that really has none.", "Where Cu is beyond divalent, the gap and the moments can be false: r²SCAN with a U gave both to LaCuO₃, whose films are paramagnetic metals (Wang et al., arXiv:2504.07369, 2025)."], "caution": "Some of these results are doubtful; see the notes after them.", "values": {"formation_energy_eV_per_atom": -1.789, "energy_above_hull_meV_per_atom": 78, "band_gap_eV": 1.63, "gap_is_direct": false, "least_direct_gap_eV": 1.66, "density_g_per_cm3": 8.45, "volume_Å3_per_atom": 12.29, "magnetic_order": "antiferromagnetic", "kind_of_order_is_decided_in_this_method": true, "net_moment_μB_per_formula_unit": 0.0, "formation_energy_with_spin_orbit_eV_per_atom": -1.689, "band_gap_with_spin_orbit_eV": 1.59, "dimensions_of_bonding": 3, "is_polar": false, "nearest_neighbours_Å": {"Ti–O": 1.95, "Cu–O": 1.98, "Bi–O": 2.24}, "neighbours": {"Bi": "7 O at 2.24 to 2.75 Å [2 more O at 3.11 to 3.19 Å]", "Cu": "6 O (2 at 1.98, 2 at 2.03 and 2 at 2.42 Å) [CuO₆ octahedron, uneven bonds, angles 85 to 95°]", "Ti": "6 O (2 at 1.95 and 4 at 1.99 Å) [TiO₆ octahedron]", "O1": "1 Cu at 1.98 Å, 1 Ti at 1.99 Å (Cu–O–Ti 149°) and 3 Bi (1 at 2.37, 1 at 2.70 and 1 at 2.75 Å)", "O2": "1 Ti at 1.99 Å, 1 Cu at 2.03 Å (Ti–O–Cu 144°) and 2 Bi at 2.38 and 2.51 Å", "O3": "1 Ti at 1.95 Å, 2 Bi at 2.24 and 2.39 Å and 1 Cu at 2.42 Å"}, "shortest_distances_of_other_pairs_Å": {"Bi–Cu": 3.2, "Bi–Ti": 3.3, "Bi–Bi": 3.69, "Cu–Ti": 3.83}, "lowest_mixture_of_other_formulas": [{"formula": "Bi4Ti3O12", "space_group": "Aea2", "share_of_atoms": 0.633, "formation_energy_eV_per_atom": -2.321, "structure_is_from": "the Materials Project"}, {"formula": "Bi2CuO4", "space_group": "P4/ncc", "share_of_atoms": 0.233, "formation_energy_eV_per_atom": -1.241, "structure_is_from": "the Materials Project"}, {"formula": "CuO", "space_group": "C2/c", "share_of_atoms": 0.133, "formation_energy_eV_per_atom": -0.813, "structure_is_from": "the Materials Project"}], "energy_above_that_mixture_meV_per_atom": 78}, "structure": {"cell": {"a": 5.323, "b": 5.515, "c": 9.806, "beta": 121.38}, "sites": [["Bi", "4e", 0.2205, 0.0469, 0.7396], ["Cu", "2a", 0, 0, 0], ["Ti", "2d", 0.5, 0, 0.5], ["O", "4e", 0.1569, 0.2028, 0.4565], ["O", "4e", 0.237, 0.7116, 0.4379], ["O", "4e", 0.3868, 0.0422, 0.2776]], "relaxed_in": "r²SCAN+U (U = 3 eV on Cu and 1.4 eV on Ti)", "before_relaxation": {"source": "a calculated one from the Alexandria database", "space_group": "P2_1/c", "cell": {"a": 5.343, "b": 5.537, "c": 10.033, "beta": 120.47}, "sites": [["Bi", "4e", 0.213, 0.0516, 0.7398], ["Cu", "2a", 0, 0, 0], ["Ti", "2d", 0.5, 0, 0.5], ["O", "4e", 0.1579, 0.2093, 0.4517], ["O", "4e", 0.2245, 0.7135, 0.4307], ["O", "4e", 0.4021, 0.0486, 0.2859]]}}, "notes_on_the_results": {"notes": ["Through its 7 O, Bi shares a face with 1 Cu, edges with 3 Bi, 1 Cu and 3 Ti, and corners with 4 Bi, 2 Cu and 1 Ti. Through its 6 O, Cu shares faces with 2 Bi, edges with 2 Bi, and corners with 4 Bi and 6 Ti. Through its 6 O, Ti shares edges with 6 Bi, and corners with 2 Bi and 6 Cu.", "Occupations of the d shells' natural orbitals, out of 1 for each spin, with U = 3 eV on Cu and 1.4 eV on Ti: Cu, majority 1.00 × 3, 0.99 × 2 and minority 1.00 × 3, 0.99, 0.33; Ti, 0.30, 0.28, 0.17 × 2, 0.16 in both spins.", "The electrons with a U may settle in several states, and this is the lowest that a search found in this cell."]}, "run_times": {"relaxation_and_ground_state": ["The learned potential PET-MAD, first guess at the structure, which DFT may not use (20 atoms): 14 s on 4 vCPUs (AMD EPYC).", "r²SCAN+U single point, 7 runs (20 atoms): from 12 s (36 k-points, light settings) to 22 s (36 k-points, spin-polarised) on 4 vCPUs (AMD EPYC), summing to 2.2 min.", "r²SCAN+U single point, 12 runs (spin-polarised): from 7 s (20 atoms, 36 k-points, light settings) to 58 s (40 atoms, 100 k-points) on 16 vCPUs (AMD EPYC), summing to 4.0 min.", "r²SCAN+U search for the lowest filling of the orbitals, 2 runs (spin-polarised, light settings): 19 s (20 atoms, 12 k-points) and 48 s (40 atoms, 9 k-points) on 4 vCPUs (AMD EPYC).", "r²SCAN+U relaxation (20 atoms, 36 k-points, spin-polarised, 7 steps): 16 s on 16 vCPUs (AMD EPYC).", "r²SCAN+U single point with band energies, 3 runs (40 atoms, spin-polarised): from 21 s (12 k-points, bands at 13 k-points) to 1.8 min (100 k-points, bands at 73 k-points) on 16 vCPUs (AMD EPYC), summing to 3.0 min.", "r²SCAN+U+SOC single point with band energies (40 atoms, 12 k-points, bands at 13 k-points): 82 s on 16 vCPUs (AMD EPYC).", "Together these used 2.5 vCPU-hours."]}}